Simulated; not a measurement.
{"formula": "K2SrCeO4", "space_group": "P2/m", "property": "refractive index and optical absorption", "method": {"name": "r²SCAN by independent particles, moved to HSE06's gap, without excitons, local fields, phonons or spin–orbit coupling", "program": "dft", "known_error": "In our tests on 54 crystals with direct gaps over 1.2 eV, it missed the refractive index measured below the gap by 3% on average, while Abbe numbers were about a quarter too high, and absorption near the edge was often only half the measured."}, "notes": ["r²SCAN misplaces the f levels of Ce, so the transitions from or to them are unreliable.", "The onsets share the error of HSE06's gap. In our three tests on gaps that end in an empty f level, HSE06 without spin–orbit coupling lay 0 to 1.1 eV above the measured optical gap.", "The remaining notes are on the crystal's structure and ground state.", "The gap in r²SCAN is typically 20 to 30% too narrow, by our tests."], "caution": "Some of these results are doubtful; see the notes after them.", "structure": {"cell": {"a": 6.274, "b": 3.636, "c": 6.526, "beta": 108.79}, "sites": [["K", "1a", 0, 0, 0], ["K", "1e", 0.5, 0.5, 0], ["Sr", "1f", 0, 0.5, 0.5], ["Ce", "1g", 0.5, 0, 0.5], ["O", "2m", 0.2675, 0, 0.6892], ["O", "2n", 0.289, 0.5, 0.3065]], "relaxed_in": "r²SCAN", "starting_structure": "a calculated one from the Alexandria database"}, "values": {"refractive_index_at_long_wavelengths": 1.82, "electronic_permittivity": 3.33, "refractive_index_at_589_nm": 1.86, "refractive_index_at_589_nm_by_polarisation": {"at 40° from c": 1.78, "along b": 1.87, "at 21° from a": 1.94}, "birefringence_at_long_wavelengths": 0.143, "birefringence_at_589_nm": 0.159, "abbe_number": 29, "onset_of_direct_absorption_at_1_per_μm_eV": 4.39, "onset_above_band_gap_eV": 0.25, "onset_of_direct_absorption_at_10_per_μm_eV": 4.75, "direct_absorption_at_589_nm_per_μm": 0, "efficiency_of_an_ideal_solar_cell_0.5_μm_thick_by_direct_absorption_percent": 0.0}, "ground_state": {"method": "r²SCAN", "program": "dft", "energy_above_hull_meV_per_atom": 0, "magnetic_order": "none"}, "notes_on_the_results": {"notes": ["Every transition is moved up by 1.67 eV, which makes the least direct gap 4.18 eV, as in HSE06. The band gap in HSE06 is 4.14 eV, and without phonons nothing is absorbed between the two.", "The transition across r²SCAN's least direct gap, at Γ, is forbidden or nearly so: its Kane energy 2|p|²/m is under 0.01 eV. The first transition at that point whose mean Kane energy is 1 eV or more lies 2.53 eV higher.", "Some polarisation reaches 1 per μm at 4.35 eV, and at 4.55 eV all of them do, a spread of 0.21 eV. The first polarisation lies at 4° from a and the last along c, 76° apart.", "Up to 11 eV, the mean ε₂, smoothed by 0.1 eV, has peaks of 2.2 at 5.6 eV and 2.9 at 7.0 eV.", "Spin–orbit coupling, which is left out, narrows the band gap by 0.08 eV, and may move the onsets by as much."]}, "run_times": {"this_property": ["HSE06 single point with band energies (8 atoms, 72 k-points, bands at 4 k-points): 35 s on 16 vCPUs (AMD EPYC).", "r²SCAN single point with independent-particle optics (8 atoms, 120 k-points, 60-point k-mesh for the optics, 78 bands, k·p interpolation between the k-points): 38 s on 4 vCPUs (Intel Xeon).", "r²SCAN single point with independent-particle optics (8 atoms, 120 k-points, 1 k-point for the optics, 32 empty bands): 19 s on 4 vCPUs (Intel Xeon).", "Together these used 13 vCPU-minutes."]}}